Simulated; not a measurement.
{"film": "amorphous In–Ga oxide (In:Ga = 2:1)", "defect": "one added H", "method": "Plane-wave PAW DFT in VASP 6.6.1, with the potentials In_d, Ga_d_GW, Zn, O and H, at 450 eV, in a periodic amorphous cell of about 72 metal atoms, made self-consistent at the one k-point (¼, ¼, ¼). Each run begins with a rough one in PBEsol, which in a charged cell gives a BRMIX warning, as it starts from neutral atoms. Every run is a single point at a structure that r²SCAN relaxed in our DFT code, in a cell that a learned potential had quenched. A defect's structure is a minimum from a search about one site. It needn't be the lowest there, nor its charge the stable one. The cell has one defect for about 100 O, and a uniform background cancels any charge. Its O are matched to the perfect film's by the least movement, which also names any vacant site, and a distance from the defect is from the nearest of that site and its H. r²SCAN and LAK are meta-GGAs, and HSE06 is a screened hybrid. A shift is a core electron's binding energy, as XPS sees it, less its element's mean in the perfect cell. An initial-state shift has no hole, and is that of the depth of r²SCAN's 1s level, for the metals too. A shift with the hole comes from the cost in total energy of taking an electron from one atom's O 1s, In 3d, Ga 2p or Zn 2p shell and out of the cell, while the valence electrons relax, without spin, and the atoms and the other core electrons are held. That cost less the 1s level's depth is set against its mean over eight O, or two atoms of that metal, drawn at random from the perfect cell, and the difference is added to the initial-state shift. A defect's cell is aligned with the perfect one on the levels of the half of the atoms that lie furthest from the defect. The atoms described are any hydroxyl's O, the nearest metal to any H on metal and, where electrons are trapped, the nearby metal or pair of metals whose spheres gain most s electrons in r²SCAN. Beside an H, those must also match the metals that hold the electrons in our DFT code. If that leaves no O or no metal, the most changed one is added, which is that within 4 Å whose 1s level the defect moves most, up or down. In, Ga and Zn count as bonded to O within 2.65, 2.35 and 2.5 Å, and to H within 2.45, 2.2 and 2.25, and H to O within 1.3.", "film's_making": "The film is modelled by 8 cubic, periodic and stoichiometric cells of 180 atoms, with no surface and no hydrogen of their own. A learned potential cooled each from a melt, at 10 K/ps from 1,900 to 700 K, at no pressure. r²SCAN relaxed the cells to zero pressure, though a cube keeps a shear stress of about 1 GPa, and aged them: it put a vacancy (neutral, and +2) or a proton at each O, or a hydride beside each metal atom, relaxed, undid that and relaxed again, and kept any form that was over 0.04 eV lower with no O–O or metal–metal bond. A wider search can still find lower ones. A sputtered or ALD film isn't made so, and its structure may differ.", "known_errors": "An initial-state shift can have the wrong sign beside a defect: in our first 450 or so defects, r²SCAN's hole added 0.4 to 1.0 eV at a hydroxyl, and took 0.3 to 1.0 eV from a metal with trapped electrons, 0.2 ± 0.1 from a hydride's metal and 0.1 ± 0.2 from an O beside a vacancy. Beside a charged defect that was alone, with no free carriers, the shifts would be roughly 0.2 eV higher for each positive charge and lower for each negative one, which can be 100% of them, and that isn't added. The few drawn atoms leave the zero of the shifts with a hole unsure by about 0.04 eV, or 8% of a shift of 0.5 eV. In five defects' cells, a cutoff of 600 eV or four k-points moved r²SCAN's shifts by at most 0.01 eV, or 2% of their mean size. Between gases, such shifts were within about 5% of those of PySCF with all electrons, though each metal had only two or three gases. No larger cell was tried, and no second code has repeated a film.", "lab_check": "Against hydroxyls' measured O 1s shifts in eight crystalline hydroxides and oxyhydroxides, r²SCAN's were 14% (0.16 eV) off on average, mostly too small, which passes our bar of 25%. LAK's and HSE06's were 12% off. In amorphous InGaZnO₄, ZnGa₂O₄ and ZnAl₂O₄, seven separations of O 1s from a metal's line, less the same in that metal's own oxide, were 92% (0.23 eV) off in r²SCAN, which misses that bar, though the sources themselves scatter by 0.1 to 0.3 eV. The shifts of metal–metal bonds in GaSe and InSe had the right sign and were 33% too small, but are too few for a test. No shift at a vacancy or a hydride was checked.", "series": "XPS shifts: added H atoms in amorphous In–Ga oxide (In:Ga = 2:1)", "cell": {"name": "cell 2, site 110", "atoms_with_no_defect": "In48 Ga24 O108", "side_Å": 13.15, "film's_density_g/cm³": 6.44}, "charge": "−1", "hydrogen_is": "a hydroxyl", "atoms_within_4_Å_of_the_defect_or_described_below,_by_their_numbers_in_this_cell,_xyz_in_Å": "H 180: 0.00 0.00 0.00; O 126: 0.19 0.18 0.94; O 141: -0.54 0.46 -1.89; Ga 55: -0.61 1.75 1.44; O 132: 0.29 -2.49 0.17; O 100: -2.55 -0.45 -0.01; In 17: -0.25 -1.62 2.07; Ga 57: -1.93 -0.84 -1.72; In 46: 0.98 2.26 -1.69; O 153: 0.06 2.99 0.20; O 139: 2.72 1.79 -0.52; O 110: 2.92 -0.79 1.65; O 105: -2.37 1.83 1.76; Ga 67: 3.26 0.86 1.00; O 114: -1.77 -2.68 -1.65; In 43: 1.78 -2.94 -1.22; O 178: 3.24 -1.42 -1.22; Ga 68: -3.58 1.11 0.40; O 161: 0.28 2.43 2.90; In 16: 0.45 -0.22 -3.80; O 92: -2.06 -2.85 1.54; O 133: -1.82 -0.70 3.32; O 128: 1.07 -2.13 -3.04; O 94: 2.04 1.03 -3.12; Ga 71: -1.12 -3.71 0.11; O 154: 0.81 -0.28 3.80; In 24: 3.88 -4.93 -1.29", "about_this_form": ["A wider search in r²SCAN has since found a lower form at this site and charge.", "In r²SCAN this form's highest filled level lies over the conduction edge or within 0.3 eV of it, so in a larger cell the band may take its electrons.", "Its H is bonded as at charge +1, and metals nearby trap the two further electrons. Except in Ga-rich films with no In, such forms nearly always lie over their site's form at +1 in HSE06, even with the Fermi level at the conduction edge.", "The film doesn't go back once this defect is undone, so its changes include a lasting rearrangement."], "atoms": [{"line": "O 1s of atom 126", "is": "a hydroxyl's O", "neighbours_(and_how_many_O_each_metal_has)": "Ga at 1.83 Å (4 O), In at 2.16 Å (6 O); H at 0.979 Å", "from_the_defect_Å": 0.98, "in_the_perfect_film": "Ga at 1.81 Å (4 O), In at 2.10 Å (6 O), In at 2.19 Å (5 O)", "moved_from_there_Å": 0.23, "initial-state_shift_in_r²SCAN_eV": 1.21, "of_which_the_change_from_the_perfect_film_eV": 1.12, "shift_with_the_hole_eV": {"r²SCAN": 2.07, "LAK": 2.2, "HSE06": 2.1}}, {"line": "In 3d of atom 43", "is": "a metal with a share of the trapped electrons", "neighbours": "O at 2.08, 2.10 and 2.12 Å; nearest metal In at 2.90 Å", "from_the_defect_Å": 3.64, "in_the_perfect_film": "O at 2.06, 2.07, 2.18, 2.19 and 2.20 Å; nearest metal Ga at 3.17 Å", "moved_from_there_Å": 2.01, "s_electrons_gained_in_r²SCAN": 0.18, "initial-state_shift_in_r²SCAN_eV": -0.04, "of_which_the_change_from_the_perfect_film_eV": -0.31, "shift_with_the_hole_eV": {"r²SCAN": -0.97, "LAK": -1.04, "HSE06": -1.1}}, {"line": "In 3d of atom 24", "is": "a metal with a share of the trapped electrons", "neighbours": "O at 2.09, 2.25, 2.35, 2.40, 2.42 and 2.46 Å; nearest metal In at 2.90 Å", "from_the_defect_Å": 6.41, "in_the_perfect_film": "O at 2.08, 2.14, 2.17, 2.18, 2.32 and 2.50 Å; nearest metal Ga at 3.13 Å", "moved_from_there_Å": 0.11, "s_electrons_gained_in_r²SCAN": 0.07, "initial-state_shift_in_r²SCAN_eV": 0.17, "of_which_the_change_from_the_perfect_film_eV": 0.19, "shift_with_the_hole_eV": {"r²SCAN": -0.58, "LAK": -0.62, "HSE06": -0.73}}], "other_atoms_within_4_Å": {"columns": "the atom (and its neighbours), its distance from the defect in Å, its initial-state shift in r²SCAN, and the change in that from the perfect film, in eV", "rows": ["O 141 (In3Ga) 2.02 0.13 -0.18", "Ga 55 (4 O) 2.35 0.53 0.26", "O 132 (In2Ga, was In2Ga2) 2.52 -0.17 -0.23", "O 100 (Ga3) 2.59 -0.14 0.15", "In 17 (6 O) 2.64 0.49 0.19", "Ga 57 (4 O, was 5 O) 2.72 0.22 -0.10", "In 46 (6 O) 2.99 0.62 0.06", "O 153 (In3Ga) 3.00 0.88 0.25", "O 139 (In3Ga) 3.29 0.33 -0.01", "O 110 (In2Ga) 3.45 -0.44 -0.01", "O 105 (In2Ga2, was InGa2) 3.48 0.59 0.12", "Ga 67 (4 O) 3.52 0.10 0.00", "O 114 (In2Ga2) 3.61 0.09 -0.07", "O 178 (In3) 3.74 -0.57 -0.53", "Ga 68 (6 O) 3.77 -0.01 0.04", "O 161 (In2Ga2) 3.80 0.71 0.04", "In 16 (6 O) 3.83 -0.34 -0.09", "O 92 (In2Ga2) 3.84 0.60 -0.13", "O 133 (In2Ga) 3.85 -0.04 -0.02", "O 128 (In3Ga) 3.86 -0.01 0.08", "O 94 (In3Ga) 3.86 0.27 -0.03", "Ga 71 (5 O) 3.88 0.15 -0.04", "O 154 (In2Ga2) 3.89 0.37 0.13"]}, "initial-state_shifts_in_r²SCAN_of_the_cell's_107_O_other_than_a_hydroxyl's": {"mean_change_from_the_perfect_film_of_the_15_within_4_Å_eV": -0.03, "greatest_eV": {"here": 0.88, "at_the_same_sites_in_the_perfect_film": 0.73}, "number_over_+0.8_eV": {"here": 1, "at_the_same_sites_in_the_perfect_film": 0}}, "rough_addition_to_the_shifts_beside_the_defect_if_it_were_alone,_with_no_background_or_free_carriers,_as_a_point_charge_in_the_film's_calculated_static_permittivity_eV": -0.18, "mean_seconds_for_one_hole_on_16_vCPUs,_with_the_last_two_starting_from_r²SCAN's_orbitals": {"the start in PBEsol": 217, "r²SCAN": 411, "LAK": 565, "HSE06": 2590}, "run_times": ["r²SCAN ground state, with core levels and field gradients, in VASP, 2 runs (180 to 181 atoms): 714 to 943 s each on 16 vCPUs (AMD EPYC).", "single points with a core hole in r²SCAN, then LAK, then HSE06, in VASP, 3 runs (181 atoms): 3,362 to 4,140 s each on 16 vCPUs (Intel Xeon).", "LAK ground state, with core levels and field gradients, in VASP (181 atoms): 1,387 s on 16 vCPUs (Intel Xeon).", "HSE06 ground state, with core levels and field gradients, in VASP (181 atoms): 3,655 s on 16 vCPUs (AMD EPYC)."]}